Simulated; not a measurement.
{"formula": "In6Ga7", "space_group": "R-3m", "property": "relaxed structure and formation energy", "method": {"name": "r²SCAN", "program": "dft", "known_error": "On alloys and other crystals with few anions or none in our tests, it missed measured formation enthalpies by 0.05 eV per atom and volumes by 1.5% on average. Its competing phases and elements may have used any of our builds. Put on one zero, their energies agreed within 0.13 meV per atom in nine of ten, but about one magnetic run in fifty ended in another state."}, "notes": ["The hull is built from a list of measured and predicted phases of these elements, in the same method. Most of those were relaxed by a learned potential and then loosely by DFT, which in a few left the potential's cell as it was.", "The states at the Fermi level are averaged over about 0.1 eV.", "A label such as In1 counts that element's sites, in the structure's order.", "The formation energy is relative to tetragonal In and α-Ga.", "Our list of phases has no other structure of this formula, so none was compared."], "structure": {"cell": {"a": 5.667, "c": 30.828}, "sites": [["In", "6c", 0, 0, 0.1653], ["In", "6c", 0, 0, 0.3431], ["In", "6c", 0, 0, 0.4501], ["Ga", "3a", 0, 0, 0], ["Ga", "18h", 0.1661, 0.8339, 0.7438]], "relaxed_in": "r²SCAN", "before_relaxation": {"source": "a calculated one from the Alexandria database", "space_group": "R-3m", "cell": {"a": 5.935, "c": 29.488}, "sites": [["In", "6c", 0, 0, 0.1661], ["In", "6c", 0, 0, 0.3436], ["In", "6c", 0, 0, 0.449], ["Ga", "3a", 0, 0, 0], ["Ga", "18h", 0.1664, 0.8336, 0.7441]]}}, "values": {"formation_energy_eV_per_atom": 0.096, "energy_above_hull_meV_per_atom": 96, "cohesive_energy_eV_per_atom": 2.54, "band_gap_eV": 0.0, "states_at_fermi_level_per_eV_per_atom": 0.41, "unenhanced_sommerfeld_coefficient_mJ_per_K2_per_mol_of_atoms": 0.96, "density_g_per_cm3": 6.84, "volume_Å3_per_atom": 21.98, "magnetic_order": "none", "dimensions_of_bonding": 3, "is_polar": false, "nearest_neighbours_Å": {"Ga–Ga": 2.82, "In–In": 3.08, "In–Ga": 3.09}, "neighbours": {"In1": "6 Ga (3 at 3.18 and 3 at 3.24 Å) and 9 In (3 at 3.27, 3 at 3.60 and 3 at 3.63 Å)", "In2": "12 Ga (3 at 3.14, 3 at 3.29 and 6 at 3.51 Å) and 4 In (1 at 3.30 and 3 at 3.33 Å)", "In3": "8 In at 3.08 to 3.63 Å and 6 Ga at 3.09 Å", "Ga1": "6 Ga at 2.89 Å and 6 In at 3.29 Å [icosahedron]", "Ga2": "5 Ga (2 at 2.82, 2 at 2.84 and 1 at 2.89 Å) and 7 In at 3.09 to 3.51 Å [icosahedron]"}, "lowest_mixture_of_other_formulas": [{"formula": "Ga", "share_of_atoms": 0.538}, {"formula": "In", "share_of_atoms": 0.462}], "energy_above_that_mixture_meV_per_atom": 96}, "notes_on_the_results": {"notes": ["DFT reaches this structure both by itself and after a learned potential has taken the relaxation's first steps. No distortion of lower symmetry was looked for, except any that an order of spins or orbitals brings, so the crystal may be unstable against one.", "The relaxed crystal is itself among the listed phases, one from Alexandria.", "No moments survive from a start with parallel spins."]}, "run_times": {"relaxation_and_ground_state": ["The learned potential PET-MAD, first guess at the structure, which DFT may not use (13 atoms): 13 s on 4 vCPUs (AMD EPYC).", "r²SCAN single point, 5 runs (13 atoms): from 11 s (108 k-points, light settings) to 18 s (32 k-points, spin-polarised) on 4 vCPUs (AMD EPYC), summing to 76 s.", "r²SCAN single point (13 atoms, 196 k-points, spin-polarised, light settings): 7 s on 16 vCPUs (AMD EPYC).", "r²SCAN relaxation, 4 runs (13 atoms): from 13 s (196 k-points, 6 steps) to 34 s (196 k-points, 17 steps) on 16 vCPUs, summing to 91 s.", "r²SCAN relaxation, 2 runs (13 atoms): 14 s (64 k-points, 6 steps) and 15 s (50 k-points, 5 steps) on 4 vCPUs (AMD EPYC).", "r²SCAN single point with band energies (13 atoms, 196 k-points, bands at 98 k-points): 13 s on 16 vCPUs (AMD EPYC).", "Together these used 37 vCPU-minutes."]}}